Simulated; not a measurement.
{"formula": "Hf6O", "space_group": "R-3", "property": "Bader charges", "method": {"name": "r²SCAN, with Bader's analysis of the density", "program": "our DFT code", "known_error": "In our tests on over 100 crystals, our DFT code's and VASP's mean charges of an element differed by 0.01 e in the median, and by about 0.3 e at most, in perchlorates, where our DFT code's match a calculation with all the electrons."}, "notes": ["A Bader charge is not an oxidation state: in a salt it's usually smaller, and in an alloy it also counts how the atoms share the space.", "Our own script averages the atoms' charges, and gives any maximum of the density on a bond between two like atoms of a non-metal or metalloid to those atoms.", "Electrons between the atoms, as in an electride, count as an atom's unless the density has a maximum there.", "The values leave out spin–orbit coupling."], "values": {"mean_charges_e": {"Hf": 0.25, "O": -1.51}, "mean_basin_volumes_Å3": {"Hf": 21.0, "O": 10.1}}, "structure": {"cell": {"a": 5.551, "c": 15.281}, "sites": [["Hf", "18f", -0.0003, 0.3311, 0.9137], ["O", "3a", 0, 0, 0]], "relaxed_in": "r²SCAN", "starting_structure": "a calculated one from the Open Quantum Materials Database"}, "ground_state": {"method": "r²SCAN", "program": "our DFT code", "energy_above_hull_meV_per_atom": 0, "magnetic_order": "none"}, "run_times": {"this_property": ["Our DFT code, r²SCAN single point with Bader charges (7 atoms, 9×9×9 k-mesh): 61 s on 4 vCPUs (Intel Xeon)."]}}